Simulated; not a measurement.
{"formula": "TiNi", "space_group": "Pm-3m", "property": "plasma frequency and Fermi velocity", "method": {"name": "r²SCAN", "program": "The DFT code and BoltzTraP2 26.3.1", "known_error": "In our tests on 28 metals, its plasma frequencies missed the measured ones by 13% in the median and were mostly too high, most of all in the magnets Fe and FeSn, at 1.7 and 2.6 times the measured."}, "notes": ["BoltzTraP2 interpolated the bands from 280 irreducible k-points. The sums over the Fermi surface are at 300 K, without spin–orbit coupling. The plasma frequency is Drude's, unscreened. All electrons are taken to have one mean free path λ, which isn't calculated. Correlations that make electrons heavier are left out."], "caution": "The crystal's structure or ground state is in some doubt; see the notes after the results.", "structure": {"cell": {"a": 2.988}, "sites": [["Ti", "1a", 0, 0, 0], ["Ni", "1b", 0.5, 0.5, 0.5]], "relaxed_in": "r²SCAN", "starting_structure": "a calculated one from the Materials Project"}, "values": {"plasma_frequency_eV": 5.87, "rms_fermi_velocity_1e5_m_per_s": 3.8, "resistivity_times_mean_free_path_1e-16_ohm_m2": 5.57}, "ground_state": {"method": "r²SCAN", "program": "dft", "energy_above_hull_meV_per_atom": 71, "magnetic_order": "none"}, "notes_on_the_results": {"notes": ["The remaining notes are on the crystal's structure and ground state.", "The crystal lies 71 meV per atom above another structure of this formula, one from the Materials Project in space group P2_1/m."]}, "run_times": {"this_property": ["r²SCAN single point with band energies, 3 runs (2 atoms, 1,458 k-points): from 4 s (bands at 110 k-points) to 8 s (bands at 320 k-points) on 4 vCPUs (AMD EPYC), summing to 17 s.", "BoltzTraP2, band interpolation and Boltzmann transport, 2 runs (2 atoms, 3 bands): 7 s (110 irreducible k-points) and 8 s (280 irreducible k-points) on 4 vCPUs (AMD EPYC).", "Together these used 2.1 vCPU-minutes."]}}